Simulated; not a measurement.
{"material": "amorphous Lu₂O₃ on InSb", "family": "amorphous insulators on silicon, germanium and other cubic channels", "design": {"channel": "InSb", "host": "Lu", "guest": null, "share": 0.4, "nitrogen": 0}, "what": "one periodic stack of amorphous Lu₂O₃ and InSb(001), with two interfaces", "formula": "In48Lu70O117Sb40", "method": "A stack is periodic, with two abrupt interfaces on InSb(001), and has no native oxide, interlayer, hydrogen or fixed charge. Both of the channel's faces end in In. The insulator has just enough extra anions to take the electrons of the faces' cut bonds. The insulator was melted and quenched between the faces by the learned potential PET-MAD, with every mass set to 25 u, under restraints that keep the channel whole, its back bonds free of anions, the anions apart and the film unpolarised. Then r²SCAN relaxed it for up to about eight steps at one k-point, with the channel's inner planes held, and lined up the two sides by the potentials at their atoms. The insulator's edges are medians over 6 cells of the glass alone, which PET-MAD quenched and r²SCAN relaxed. They are from PBE0 with 1/ε∞ of exact exchange, in one snapshot of PET-MAD's zero-point and 300 K vibrations. The channel's edges are HSE06's at r²SCAN's lattice, with the valence edge raised as spin–orbit coupling raises r²SCAN's. The code is our DFT code, but for the channel's lattice and spin–orbit shift and the glass's ε∞, which are VASP's.", "check_against_measurements": {"summary": "This method failed its check, against internal photoemission from one group on 12 channels and photoemission from seven groups on silicon. Between channels, a change in the insulator's conduction edge over the channel's valence edge was 0.68 eV off (root mean square), where 0.5 was allowed and predicting no change gives 0.70. A change of insulator was 0.69 eV off for electrons, against 0.64, and 0.87 for holes, against 0.92. Without silica, both were about twice as far off as predicting no change. Against internal photoemission, the conduction edges of insulators other than silica lay 0.5 eV too low on silicon, on average, and 0.5 eV too high on germanium. Barriers for holes were 0.7 eV too high on average, and Al₂O₃'s and HfO₂'s on silicon 0.9 to 2.3 eV too high. Nine of the alloy channels weren't compared, SiGe among them. The channel's gap, which the barrier for electrons subtracts, is unchecked, as are the density, the permittivity and the bonds.", "properties": {}}, "caveats": ["The potential feels no long-range field, and it sets where the ions near the interface end up, and so the interface's dipole. Melting eight pairs again in r²SCAN moved their mean barriers by up to 0.7 eV, and the standard errors leave that out.", "A stack has a gap if r²SCAN gives it over 0.3 eV at its one k-point. The others are averaged in, and the mean is unsound if they are the majority.", "By our own rule, a cell is partly crystallised if its cations' strongest Bragg peak is over half a perfect crystal's. Glassy ones have 0.15 to 0.4 of it, and some lie between.", "The hybrid's gaps of these glasses can miss those of real films by about 2 eV either way. Silica's is 9.9 eV against a measured 8.9 (Afanas'ev and Stesmans, 2000)."], "caution": "Some of these results are doubtful; see the notes after them.", "this_stack": {"electron_barrier_ev": 2.731, "hole_barrier_ev": 2.747, "r2scan_gap_at_one_k_point_ev": 0.962}, "mean_of_all_stacks": {"electron_barrier_ev": 2.969, "hole_barrier_ev": 2.509, "percent_with_a_gap": 100.0}, "partly_crystallised": false, "strongest_bragg_peak_of_the_cations": 0.359, "mean_atom_of_the_channel_faces": {"bonds_to_insulator_anions": 2.312, "bonds_to_insulator_cations": 0.125, "bonds_along_the_face": 0.0, "share_with_under_four_bonds": 0.0}, "largest_force_left_ev_angstrom": 0.091, "quench_ps": 14.1, "structure_from_learned_potential": {"lattice_angstrom": [[13.113, 0.0, 0.0], [0.0, 13.113, 0.0], [0.0, 0.0, 33.223]], "sites_fractional": [["In", 0.993, 0.9675, 0.4865], ["In", 0.3024, 0.3094, 0.5132], ["In", 0.0065, 0.5097, 0.4772], ["In", 0.2105, 0.707, 0.4789], ["In", 0.5182, 0.0472, 0.4944], ["In", 0.7262, 0.2299, 0.4835], ["In", 0.5391, 0.4711, 0.5149], ["In", 0.6661, 0.7292, 0.4966], ["Sb", 0.1396, 0.3595, 0.4467], ["Sb", 0.3662, 0.1503, 0.4512], ["Sb", 0.1325, 0.8727, 0.4364], ["Sb", 0.385, 0.6021, 0.4498], ["Sb", 0.6224, 0.3834, 0.4424], ["Sb", 0.8666, 0.1047, 0.4383], ["Sb", 0.6025, 0.8846, 0.444], ["Sb", 0.8613, 0.6503, 0.4481], ["In", 0.0006, 0.2477, 0.3942], ["In", 0.2629, 0.0135, 0.3956], ["In", 0.9957, 0.7471, 0.3936], ["In", 0.2514, 0.4983, 0.3949], ["In", 0.4981, 0.2502, 0.3957], ["In", 0.7369, 0.9863, 0.3911], ["In", 0.4859, 0.7398, 0.3954], ["In", 0.7568, 0.5087, 0.3964], ["Sb", 0.125, 0.125, 0.3454], ["Sb", 0.375, 0.375, 0.3454], ["Sb", 0.125, 0.625, 0.3454], ["Sb", 0.375, 0.875, 0.3454], ["Sb", 0.625, 0.125, 0.3454], ["Sb", 0.875, 0.375, 0.3454], ["Sb", 0.625, 0.625, 0.3454], ["Sb", 0.875, 0.875, 0.3454], ["In", 0.0, 0.0, 0.296], ["In", 0.25, 0.25, 0.296], ["In", 0.0, 0.5, 0.296], ["In", 0.25, 0.75, 0.296], ["In", 0.5, 0.0, 0.296], ["In", 0.75, 0.25, 0.296], ["In", 0.5, 0.5, 0.296], ["In", 0.75, 0.75, 0.296], ["Sb", 0.125, 0.375, 0.2467], ["Sb", 0.375, 0.125, 0.2467], ["Sb", 0.125, 0.875, 0.2467], ["Sb", 0.375, 0.625, 0.2467], ["Sb", 0.625, 0.375, 0.2467], ["Sb", 0.875, 0.125, 0.2467], ["Sb", 0.625, 0.875, 0.2467], ["Sb", 0.875, 0.625, 0.2467], ["In", 0.0, 0.25, 0.1973], ["In", 0.25, 0.0, 0.1973], ["In", 0.0, 0.75, 0.1973], ["In", 0.25, 0.5, 0.1973], ["In", 0.5, 0.25, 0.1973], ["In", 0.75, 0.0, 0.1973], ["In", 0.5, 0.75, 0.1973], ["In", 0.75, 0.5, 0.1973], ["Sb", 0.125, 0.125, 0.148], ["Sb", 0.375, 0.375, 0.148], ["Sb", 0.125, 0.625, 0.148], ["Sb", 0.375, 0.875, 0.148], ["Sb", 0.625, 0.125, 0.148], ["Sb", 0.875, 0.375, 0.148], ["Sb", 0.625, 0.625, 0.148], ["Sb", 0.875, 0.875, 0.148], ["In", 0.0024, 0.9987, 0.0999], ["In", 0.243, 0.2563, 0.0991], ["In", 0.9971, 0.5057, 0.0958], ["In", 0.2472, 0.7503, 0.1012], ["In", 0.5111, 0.9938, 0.0987], ["In", 0.7564, 0.2429, 0.0991], ["In", 0.5084, 0.4943, 0.0985], ["In", 0.7545, 0.743, 0.0965], ["Sb", 0.1213, 0.3778, 0.0474], ["Sb", 0.3794, 0.128, 0.0548], ["Sb", 0.1104, 0.8597, 0.0493], ["Sb", 0.3847, 0.637, 0.0564], ["Sb", 0.6513, 0.3814, 0.0494], ["Sb", 0.8763, 0.1125, 0.0493], ["Sb", 0.6414, 0.8776, 0.0471], ["Sb", 0.874, 0.6248, 0.038], ["In", 0.9879, 0.2477, 0.0015], ["In", 0.2779, 0.9633, 0.021], ["In", 0.9788, 0.7736, 0.9852], ["In", 0.2778, 0.4957, 0.0119], ["In", 0.4941, 0.2729, 0.012], ["In", 0.7906, 0.9683, 0.992], ["In", 0.4827, 0.7796, 0.0062], ["In", 0.7759, 0.4736, 0.9839], ["O", 0.2195, 0.3465, 0.9524], ["Lu", 0.2779, 0.0804, 0.8462], ["Lu", 0.6654, 0.472, 0.8861], ["O", 0.0179, 0.3082, 0.6357], ["O", 0.6689, 0.2384, 0.6083], ["O", 0.8544, 0.0295, 0.8661], ["O", 0.6293, 0.5787, 0.6386], ["Lu", 0.5763, 0.9106, 0.5876], ["O", 0.6338, 0.1473, 0.8959], ["Lu", 0.2472, 0.5412, 0.6743], ["Lu", 0.1898, 0.5821, 0.5637], ["O", 0.8188, 0.2363, 0.9138], ["O", 0.5071, 0.9942, 0.7835], ["O", 0.8873, 0.8618, 0.8266], ["O", 0.4158, 0.562, 0.6856], ["Lu", 0.1782, 0.2211, 0.9198], ["Lu", 0.9801, 0.6129, 0.7203], ["Lu", 0.851, 0.1911, 0.7671], ["O", 0.6276, 0.1472, 0.5197], ["O", 0.001, 0.5067, 0.9241], ["O", 0.0743, 0.9139, 0.7766], ["O", 0.0357, 0.0678, 0.7002], ["O", 0.4607, 0.7313, 0.609], ["O", 0.8593, 0.2492, 0.7044], ["O", 0.3734, 0.8828, 0.9845], ["O", 0.6944, 0.0803, 0.9702], ["O", 0.078, 0.4901, 0.591], ["O", 0.8466, 0.1253, 0.6176], ["Lu", 0.5997, 0.108, 0.7508], ["O", 0.4851, 0.772, 0.6986], ["O", 0.0415, 0.9142, 0.8814], ["O", 0.0453, 0.9882, 0.6034], ["Lu", 0.1176, 0.5716, 0.8116], ["Lu", 0.3469, 0.0646, 0.5868], ["O", 0.0815, 0.5916, 0.6693], ["Lu", 0.8834, 0.9449, 0.6113], ["O", 0.1138, 0.1164, 0.8265], ["Lu", 0.1599, 0.3494, 0.5908], ["Lu", 0.8248, 0.4169, 0.7153], ["O", 0.8296, 0.2143, 0.5364], ["O", 0.9964, 0.4216, 0.7078], ["O", 0.5721, 0.6201, 0.8842], ["O", 0.2263, 0.9751, 0.7156], ["O", 0.2899, 0.1039, 0.7811], ["Lu", 0.5257, 0.8354, 0.7567], ["O", 0.7338, 0.8704, 0.9398], ["O", 0.3898, 0.1395, 0.7092], ["Lu", 0.5521, 0.6377, 0.8198], ["O", 0.1746, 0.8731, 0.9437], ["Lu", 0.7226, 0.1116, 0.572], ["O", 0.1793, 0.2338, 0.7137], ["O", 0.2023, 0.5113, 0.8608], ["Lu", 0.681, 0.4249, 0.6228], ["O", 0.4527, 0.3359, 0.5295], ["Lu", 0.4121, 0.6239, 0.9158], ["Lu", 0.6346, 0.993, 0.9194], ["O", 0.4244, 0.9513, 0.6278], ["O", 0.7893, 0.7312, 0.8805], ["Lu", 0.6104, 0.3825, 0.7924], ["Lu", 0.7605, 0.961, 0.8082], ["Lu", 0.537, 0.3428, 0.6978], ["Lu", 0.298, 0.2414, 0.668], ["O", 0.989, 0.7348, 0.9225], ["O", 0.7157, 0.1251, 0.7993], ["O", 0.9655, 0.6189, 0.8323], ["O", 0.513, 0.3951, 0.6311], ["O", 0.1562, 0.7366, 0.8325], ["O", 0.4848, 0.9512, 0.9115], ["Lu", 0.498, 0.0751, 0.6621], ["O", 0.6679, 0.577, 0.5081], ["O", 0.0947, 0.6748, 0.7594], ["Lu", 0.3699, 0.0016, 0.7437], ["O", 0.0921, 0.6221, 0.5097], ["O", 0.3255, 0.2771, 0.8847], ["O", 0.0238, 0.229, 0.7603], ["O", 0.74, 0.9506, 0.5735], ["O", 0.3134, 0.7461, 0.8947], ["O", 0.3238, 0.9255, 0.8518], ["Lu", 0.9702, 0.2505, 0.5039], ["Lu", 0.9218, 0.3588, 0.9107], ["O", 0.0683, 0.8504, 0.6892], ["Lu", 0.0767, 0.9968, 0.9361], ["Lu", 0.3231, 0.4093, 0.8446], ["O", 0.6112, 0.3336, 0.8551], ["Lu", 0.7381, 0.1816, 0.668], ["O", 0.8927, 0.7806, 0.6116], ["O", 0.2255, 0.0621, 0.9101], ["O", 0.3757, 0.3508, 0.7151], ["O", 0.4574, 0.5636, 0.5542], ["O", 0.539, 0.2559, 0.7608], ["Lu", 0.9832, 0.4724, 0.6404], ["Lu", 0.1332, 0.3755, 0.7468], ["O", 0.9157, 0.7673, 0.7431], ["Lu", 0.4959, 0.956, 0.8452], ["O", 0.4355, 0.1152, 0.8463], ["O", 0.8419, 0.564, 0.7527], ["O", 0.7771, 0.3593, 0.7727], ["O", 0.677, 0.5209, 0.8202], ["O", 0.0767, 0.3204, 0.8881], ["Lu", 0.6945, 0.929, 0.6917], ["Lu", 0.867, 0.8684, 0.8945], ["O", 0.7001, 0.8734, 0.7574], ["O", 0.9338, 0.9222, 0.9618], ["O", 0.2188, 0.1185, 0.6312], ["O", 0.901, 0.0335, 0.7753], ["O", 0.0298, 0.4346, 0.7964], ["Lu", 0.6854, 0.2329, 0.9475], ["O", 0.2205, 0.8613, 0.6247], ["O", 0.2484, 0.724, 0.6878], ["O", 0.5882, 0.1893, 0.6897], ["Lu", 0.3721, 0.8028, 0.6531], ["O", 0.4264, 0.1869, 0.6206], ["O", 0.2669, 0.7449, 0.5383], ["O", 0.4997, 0.2582, 0.9463], ["Lu", 0.1586, 0.8596, 0.5641], ["O", 0.6027, 0.6847, 0.7607], ["O", 0.8392, 0.4147, 0.6026], ["Lu", 0.3288, 0.7678, 0.8251], ["O", 0.4894, 0.0173, 0.555], ["O", 0.5598, 0.4775, 0.7373], ["Lu", 0.9923, 0.0033, 0.8283], ["O", 0.2356, 0.3852, 0.6471], ["O", 0.4015, 0.3984, 0.0026], ["Lu", 0.9493, 0.932, 0.7228], ["O", 0.7117, 0.7396, 0.6879], ["O", 0.3936, 0.6105, 0.8047], ["Lu", 0.1327, 0.7774, 0.895], ["Lu", 0.8956, 0.611, 0.8955], ["Lu", 0.7609, 0.7188, 0.7477], ["O", 0.2314, 0.9974, 0.5511], ["O", 0.8324, 0.4602, 0.8734], ["O", 0.8487, 0.9304, 0.6726], ["Lu", 0.7841, 0.668, 0.6341], ["Lu", 0.9001, 0.2673, 0.5938], ["O", 0.2275, 0.5052, 0.7416], ["O", 0.0609, 0.1567, 0.9567], ["O", 0.8638, 0.5636, 0.6702], ["Lu", 0.4537, 0.5552, 0.619], ["O", 0.224, 0.3199, 0.7988], ["Lu", 0.3932, 0.5038, 0.7512], ["O", 0.0922, 0.7126, 0.5862], ["O", 0.5675, 0.7945, 0.5396], ["O", 0.496, 0.7948, 0.8227], ["Lu", 0.3316, 0.9055, 0.9207], ["Lu", 0.9523, 0.7177, 0.5572], ["O", 0.9073, 0.4075, 0.509], ["Lu", 0.7742, 0.1697, 0.8598], ["Lu", 0.1202, 0.7412, 0.648], ["Lu", 0.0161, 0.2299, 0.6914], ["O", 0.5328, 0.9737, 0.7112], ["O", 0.8994, 0.2435, 0.8293], ["O", 0.7615, 0.5883, 0.9379], ["Lu", 0.1379, 0.0971, 0.7544], ["O", 0.288, 0.5413, 0.9497], ["O", 0.4245, 0.4677, 0.8921], ["Lu", 0.5673, 0.6332, 0.6983], ["O", 0.6443, 0.4106, 0.5593], ["O", 0.7007, 0.3636, 0.6806], ["O", 0.0007, 0.8621, 0.534], ["Lu", 0.371, 0.2512, 0.7654], ["O", 0.4292, 0.392, 0.7983], ["O", 0.516, 0.704, 0.9539], ["Lu", 0.3772, 0.374, 0.9403], ["O", 0.2366, 0.4319, 0.5437], ["O", 0.2528, 0.2144, 0.5604], ["O", 0.658, 0.9465, 0.8576], ["O", 0.0383, 0.2598, 0.5599], ["Lu", 0.1204, 0.1093, 0.5664], ["O", 0.6774, 0.3967, 0.9438], ["O", 0.0415, 0.1028, 0.5109], ["Lu", 0.1519, 0.4704, 0.9188], ["Lu", 0.7865, 0.4858, 0.5402], ["Lu", 0.522, 0.2839, 0.584], ["Lu", 0.428, 0.7164, 0.5482], ["Lu", 0.6685, 0.7146, 0.923], ["Lu", 0.0574, 0.2765, 0.824], ["Lu", 0.0013, 0.7696, 0.8006], ["Lu", 0.1428, 0.9899, 0.658], ["O", 0.8929, 0.3595, 0.9751], ["Lu", 0.5004, 0.2302, 0.88], ["O", 0.639, 0.0133, 0.6374], ["O", 0.29, 0.5976, 0.6157], ["O", 0.8292, 0.6151, 0.5722], ["O", 0.7378, 0.074, 0.7183], ["Lu", 0.8556, 0.4799, 0.8089], ["O", 0.3388, 0.8406, 0.7654], ["Lu", 0.1882, 0.817, 0.7372]]}, "structure_after_r2scan": {"lattice_angstrom": [[13.113, 0.0, 0.0], [0.0, 13.113, 0.0], [0.0, 0.0, 33.223]], "sites_fractional": [["In", 0.9902, 0.972, 0.4873], ["In", 0.3048, 0.3124, 0.5136], ["In", 0.0109, 0.5114, 0.4774], ["In", 0.2115, 0.7119, 0.4778], ["In", 0.5212, 0.0428, 0.4968], ["In", 0.7215, 0.227, 0.4888], ["In", 0.5435, 0.4734, 0.5145], ["In", 0.6824, 0.7312, 0.4989], ["Sb", 0.139, 0.3605, 0.4458], ["Sb", 0.371, 0.1491, 0.4524], ["Sb", 0.131, 0.8777, 0.4366], ["Sb", 0.3818, 0.6025, 0.4487], ["Sb", 0.6249, 0.3793, 0.4434], ["Sb", 0.8609, 0.1044, 0.4397], ["Sb", 0.6077, 0.882, 0.4458], ["Sb", 0.8657, 0.649, 0.4464], ["In", 0.9978, 0.2455, 0.395], ["In", 0.265, 0.015, 0.3962], ["In", 0.9985, 0.7501, 0.3931], ["In", 0.2501, 0.4976, 0.3945], ["In", 0.4988, 0.2493, 0.396], ["In", 0.7353, 0.9852, 0.3912], ["In", 0.4872, 0.7416, 0.3964], ["In", 0.7563, 0.5067, 0.3968], ["Sb", 0.125, 0.125, 0.3454], ["Sb", 0.375, 0.375, 0.3454], ["Sb", 0.125, 0.625, 0.3454], ["Sb", 0.375, 0.875, 0.3454], ["Sb", 0.625, 0.125, 0.3454], ["Sb", 0.875, 0.375, 0.3454], ["Sb", 0.625, 0.625, 0.3454], ["Sb", 0.875, 0.875, 0.3454], ["In", 0.0, 0.0, 0.296], ["In", 0.25, 0.25, 0.296], ["In", 0.0, 0.5, 0.296], ["In", 0.25, 0.75, 0.296], ["In", 0.5, 0.0, 0.296], ["In", 0.75, 0.25, 0.296], ["In", 0.5, 0.5, 0.296], ["In", 0.75, 0.75, 0.296], ["Sb", 0.125, 0.375, 0.2467], ["Sb", 0.375, 0.125, 0.2467], ["Sb", 0.125, 0.875, 0.2467], ["Sb", 0.375, 0.625, 0.2467], ["Sb", 0.625, 0.375, 0.2467], ["Sb", 0.875, 0.125, 0.2467], ["Sb", 0.625, 0.875, 0.2467], ["Sb", 0.875, 0.625, 0.2467], ["In", 0.0, 0.25, 0.1973], ["In", 0.25, 0.0, 0.1973], ["In", 0.0, 0.75, 0.1973], ["In", 0.25, 0.5, 0.1973], ["In", 0.5, 0.25, 0.1973], ["In", 0.75, 0.0, 0.1973], ["In", 0.5, 0.75, 0.1973], ["In", 0.75, 0.5, 0.1973], ["Sb", 0.125, 0.125, 0.148], ["Sb", 0.375, 0.375, 0.148], ["Sb", 0.125, 0.625, 0.148], ["Sb", 0.375, 0.875, 0.148], ["Sb", 0.625, 0.125, 0.148], ["Sb", 0.875, 0.375, 0.148], ["Sb", 0.625, 0.625, 0.148], ["Sb", 0.875, 0.875, 0.148], ["In", 0.0007, 0.001, 0.1001], ["In", 0.2479, 0.2502, 0.0978], ["In", 0.9947, 0.5085, 0.0962], ["In", 0.251, 0.7462, 0.1021], ["In", 0.5017, 0.0018, 0.0972], ["In", 0.7536, 0.2453, 0.0987], ["In", 0.5089, 0.4933, 0.0982], ["In", 0.7517, 0.7457, 0.0969], ["Sb", 0.1223, 0.38, 0.0496], ["Sb", 0.3617, 0.1142, 0.0468], ["Sb", 0.1031, 0.8499, 0.0534], ["Sb", 0.3856, 0.6355, 0.0554], ["Sb", 0.6446, 0.377, 0.0477], ["Sb", 0.8793, 0.119, 0.0492], ["Sb", 0.6404, 0.8846, 0.0489], ["Sb", 0.8703, 0.628, 0.0395], ["In", 0.9886, 0.2591, 0.0017], ["In", 0.2553, 0.9393, 0.0107], ["In", 0.9741, 0.7805, 0.9872], ["In", 0.2765, 0.4931, 0.0109], ["In", 0.4844, 0.2659, 0.0115], ["In", 0.7881, 0.9772, 0.9937], ["In", 0.4864, 0.7815, 0.0077], ["In", 0.774, 0.4805, 0.9845], ["O", 0.2248, 0.3569, 0.9548], ["Lu", 0.279, 0.0862, 0.8458], ["Lu", 0.6586, 0.4809, 0.8856], ["O", 0.0134, 0.3155, 0.6358], ["O", 0.6838, 0.2463, 0.6089], ["O", 0.8605, 0.0388, 0.8681], ["O", 0.6301, 0.5861, 0.6378], ["Lu", 0.566, 0.8987, 0.5907], ["O", 0.636, 0.1562, 0.896], ["Lu", 0.2449, 0.5552, 0.6714], ["Lu", 0.1968, 0.5875, 0.5629], ["O", 0.8194, 0.2438, 0.9152], ["O", 0.5068, 0.001, 0.783], ["O", 0.8894, 0.8713, 0.8284], ["O", 0.4166, 0.569, 0.6835], ["Lu", 0.1848, 0.2326, 0.9205], ["Lu", 0.9847, 0.6128, 0.7224], ["Lu", 0.8557, 0.2024, 0.769], ["O", 0.6228, 0.1463, 0.5266], ["O", 0.0032, 0.5134, 0.9244], ["O", 0.0742, 0.9194, 0.778], ["O", 0.036, 0.076, 0.7006], ["O", 0.4692, 0.754, 0.6063], ["O", 0.8623, 0.258, 0.7064], ["O", 0.3779, 0.8781, 0.9823], ["O", 0.6923, 0.0898, 0.9714], ["O", 0.08, 0.4997, 0.5907], ["O", 0.8483, 0.1227, 0.6197], ["Lu", 0.603, 0.1133, 0.7513], ["O", 0.4798, 0.7759, 0.6978], ["O", 0.0471, 0.9258, 0.8839], ["O", 0.0495, 0.9941, 0.6032], ["Lu", 0.1118, 0.5802, 0.8158], ["Lu", 0.3478, 0.0686, 0.5868], ["O", 0.0764, 0.6017, 0.6685], ["Lu", 0.8927, 0.9422, 0.6123], ["O", 0.1155, 0.1257, 0.8259], ["Lu", 0.1575, 0.355, 0.59], ["Lu", 0.8257, 0.4247, 0.7161], ["O", 0.83, 0.2123, 0.5373], ["O", 0.9972, 0.4334, 0.7087], ["O", 0.5755, 0.6358, 0.8836], ["O", 0.2252, 0.9816, 0.7164], ["O", 0.2913, 0.113, 0.7808], ["Lu", 0.5238, 0.8413, 0.7551], ["O", 0.7363, 0.8818, 0.9413], ["O", 0.3891, 0.1459, 0.708], ["Lu", 0.5495, 0.6443, 0.8191], ["O", 0.1807, 0.8952, 0.9508], ["Lu", 0.7198, 0.0978, 0.5787], ["O", 0.1808, 0.2435, 0.7138], ["O", 0.2052, 0.5204, 0.8621], ["Lu", 0.6869, 0.4328, 0.6231], ["O", 0.4554, 0.3401, 0.5301], ["Lu", 0.4158, 0.6363, 0.9165], ["Lu", 0.6366, 0.0023, 0.9194], ["O", 0.418, 0.9571, 0.6298], ["O", 0.7956, 0.7428, 0.8836], ["Lu", 0.61, 0.3894, 0.7914], ["Lu", 0.7635, 0.9669, 0.8074], ["Lu", 0.5397, 0.348, 0.6963], ["Lu", 0.2984, 0.2499, 0.667], ["O", 0.997, 0.7417, 0.9255], ["O", 0.7194, 0.1317, 0.7998], ["O", 0.9605, 0.626, 0.8337], ["O", 0.5188, 0.3981, 0.6299], ["O", 0.1515, 0.7438, 0.8368], ["O", 0.4884, 0.9566, 0.9112], ["Lu", 0.4975, 0.0809, 0.6619], ["O", 0.6724, 0.577, 0.5048], ["O", 0.0967, 0.6787, 0.7616], ["Lu", 0.3691, 0.0097, 0.743], ["O", 0.092, 0.6285, 0.5092], ["O", 0.3298, 0.2936, 0.8852], ["O", 0.0257, 0.2381, 0.7612], ["O", 0.7499, 0.9377, 0.5775], ["O", 0.3134, 0.7589, 0.8966], ["O", 0.3248, 0.932, 0.8515], ["Lu", 0.9672, 0.2531, 0.505], ["Lu", 0.9217, 0.3664, 0.9103], ["O", 0.0661, 0.8634, 0.6905], ["Lu", 0.0744, 0.0119, 0.9377], ["Lu", 0.3304, 0.4262, 0.8439], ["O", 0.6082, 0.3431, 0.8544], ["Lu", 0.7429, 0.1902, 0.6697], ["O", 0.9222, 0.7752, 0.6169], ["O", 0.2284, 0.0731, 0.9097], ["O", 0.3792, 0.3565, 0.7137], ["O", 0.4651, 0.5688, 0.5537], ["O", 0.5401, 0.2602, 0.7607], ["Lu", 0.9822, 0.4786, 0.6398], ["Lu", 0.1359, 0.3862, 0.7466], ["O", 0.9163, 0.7736, 0.7441], ["Lu", 0.4991, 0.9612, 0.8441], ["O", 0.4356, 0.1198, 0.8479], ["O", 0.8415, 0.5706, 0.7535], ["O", 0.7772, 0.3662, 0.7735], ["O", 0.6751, 0.5279, 0.8201], ["O", 0.0807, 0.3296, 0.8891], ["Lu", 0.6953, 0.9347, 0.6903], ["Lu", 0.87, 0.8802, 0.8964], ["O", 0.7014, 0.8795, 0.757], ["O", 0.9358, 0.9302, 0.9631], ["O", 0.2205, 0.1262, 0.6313], ["O", 0.9037, 0.0429, 0.7769], ["O", 0.03, 0.4438, 0.7969], ["Lu", 0.6844, 0.2425, 0.9484], ["O", 0.2158, 0.8671, 0.6247], ["O", 0.2383, 0.7293, 0.6855], ["O", 0.5907, 0.1942, 0.6894], ["Lu", 0.3652, 0.8042, 0.6513], ["O", 0.432, 0.1908, 0.6183], ["O", 0.2723, 0.7514, 0.5358], ["O", 0.5009, 0.2649, 0.946], ["Lu", 0.1646, 0.8654, 0.5633], ["O", 0.602, 0.6915, 0.7597], ["O", 0.8432, 0.4252, 0.601], ["Lu", 0.3263, 0.7743, 0.8247], ["O", 0.4827, 0.0019, 0.5548], ["O", 0.5607, 0.4841, 0.7356], ["Lu", 0.9964, 0.011, 0.8293], ["O", 0.2344, 0.3928, 0.6455], ["O", 0.4045, 0.401, 0.0033], ["Lu", 0.9476, 0.9415, 0.7234], ["O", 0.7107, 0.7489, 0.686], ["O", 0.3899, 0.6126, 0.8062], ["Lu", 0.1368, 0.7911, 0.898], ["Lu", 0.8969, 0.6193, 0.8974], ["Lu", 0.7617, 0.725, 0.7456], ["O", 0.2334, 0.0044, 0.5499], ["O", 0.8291, 0.471, 0.875], ["O", 0.8497, 0.93, 0.6727], ["Lu", 0.7889, 0.6775, 0.6339], ["Lu", 0.8923, 0.2693, 0.5947], ["O", 0.2315, 0.5112, 0.7358], ["O", 0.0639, 0.1697, 0.957], ["O", 0.8592, 0.5673, 0.6699], ["Lu", 0.4609, 0.5545, 0.6182], ["O", 0.2262, 0.3341, 0.7989], ["Lu", 0.3929, 0.509, 0.7484], ["O", 0.1029, 0.7169, 0.5839], ["O", 0.5755, 0.7944, 0.5383], ["O", 0.493, 0.801, 0.8217], ["Lu", 0.3367, 0.9183, 0.9196], ["Lu", 0.962, 0.7187, 0.5559], ["O", 0.9086, 0.4126, 0.5087], ["Lu", 0.7779, 0.1757, 0.8609], ["Lu", 0.0985, 0.7531, 0.6461], ["Lu", 0.0181, 0.2375, 0.6916], ["O", 0.5351, 0.9782, 0.7105], ["O", 0.9017, 0.2583, 0.8314], ["O", 0.7651, 0.6003, 0.9408], ["Lu", 0.138, 0.1052, 0.755], ["O", 0.2941, 0.5488, 0.9497], ["O", 0.436, 0.4813, 0.8919], ["Lu", 0.5666, 0.6396, 0.6976], ["O", 0.6503, 0.4147, 0.5588], ["O", 0.7042, 0.3688, 0.6805], ["O", 0.0005, 0.8665, 0.5349], ["Lu", 0.3718, 0.2596, 0.7647], ["O", 0.4319, 0.3997, 0.7964], ["O", 0.522, 0.7057, 0.9559], ["Lu", 0.3837, 0.3868, 0.9397], ["O", 0.2361, 0.4365, 0.5424], ["O", 0.251, 0.221, 0.5607], ["O", 0.661, 0.9551, 0.8574], ["O", 0.0338, 0.2627, 0.5611], ["Lu", 0.1207, 0.1143, 0.5659], ["O", 0.6773, 0.4068, 0.9432], ["O", 0.0436, 0.1076, 0.5099], ["Lu", 0.1539, 0.4776, 0.9193], ["Lu", 0.79, 0.4938, 0.5401], ["Lu", 0.5337, 0.2842, 0.5823], ["Lu", 0.4335, 0.7204, 0.5464], ["Lu", 0.6723, 0.7242, 0.9244], ["Lu", 0.0616, 0.2873, 0.8245], ["Lu", 0.9992, 0.7773, 0.8013], ["Lu", 0.1452, 0.9982, 0.6584], ["O", 0.8938, 0.3688, 0.9749], ["Lu", 0.5014, 0.2373, 0.8798], ["O", 0.6359, 0.0186, 0.634], ["O", 0.3024, 0.6076, 0.613], ["O", 0.8245, 0.6326, 0.5699], ["O", 0.7408, 0.0772, 0.7175], ["Lu", 0.8525, 0.4872, 0.8104], ["O", 0.336, 0.8454, 0.7653], ["Lu", 0.1862, 0.8224, 0.7358]]}, "definitions": "The barrier for holes is the channel's valence edge less the insulator's, and that for electrons is the insulator's conduction edge less the channel's. By our own rule, the glass's valence edge passes over one filled level for every 20 anions, which in oxides usually puts it 0.2 to 0.7 eV under the highest, and with nitrogen can put it further. Its conduction edge passes over up to as many empty levels that are spread over fewer than ten atoms.", "notes_on_the_results": {"caveats": ["The channel has next to no gap in this calculation, and any that the real one has would lower the barrier for electrons."]}, "run_times": ["r²SCAN and HSE06 on the channel's crystal in our DFT code (8 atoms): 59 s on 16 vCPUs (AMD EPYC).", "melt, quench and vibrations of the glass with PET-MAD, 6 runs (100 atoms): 776 to 1,995 s each on 4 vCPUs (AMD EPYC, Intel Xeon).", "r²SCAN relaxation of the glass in our DFT code, 6 runs (100 atoms): 135 to 831 s each on 16 vCPUs (AMD EPYC).", "levels of the glass in our DFT code, once with HSE06 and twice with dielectric-dependent PBE0, 6 runs (100 atoms): 531 to 915 s each on 16 vCPUs (AMD EPYC, Intel Xeon).", "melt and quench of the insulator on the channel with PET-MAD, 10 runs (275 atoms): 845 to 1,840 s each on 16 vCPUs (AMD EPYC, Intel Xeon).", "r²SCAN relaxation of the stack in our DFT code, 10 runs (275 atoms): 967 to 2,506 s each on 16 vCPUs (AMD EPYC, Intel Xeon)."]}